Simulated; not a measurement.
{"formula": "NiCo5O12", "space_group": "P-1", "property": "altermagnetism and spin splitting", "method": {"name": "r²SCAN+U+rVV10 (U = 2.4 eV on Ni and 2.3 eV on Co)", "program": "dft", "known_error": "Its classing of a given order agreed with a second analysis for all 137 antiferromagnets in our tests, so it is as sure as the calculated order and structure."}, "notes": ["These values belong to the calculated collinear order, which may well not be the real one, and another order would have others.", "The remaining notes are on the crystal's structure and ground state.", "The crystal's structure is within 0.1 Å of space group C2/m.", "In our tests on oxides, the gap in r²SCAN with a U missed measured ones by 0.5 eV on average, and was about as often too wide as too narrow.", "r²SCAN+U+rVV10 can choose the wrong magnetic order, or give one to a crystal that really has none.", "With a U, an order of the d orbitals can distort a crystal far more than it really does."], "values": {"is_altermagnet": false, "largest_spin_moment_within_a_sphere_μB": 1.03}, "structure": {"cell": {"a": 4.837, "b": 4.837, "c": 8.832, "alpha": 79.57, "beta": 84.75, "gamma": 60.48}, "sites": [["Ni", "1a", 0, 0, 0], ["Co", "1g", 0, 0.5, 0.5], ["Co", "2i", 0.3335, 0.3335, 0], ["Co", "2i", 0.3333, 0.8334, 0.5], ["O", "2i", 0.0002, 0.8689, 0.3927], ["O", "2i", 0.0005, 0.7025, 0.8932], ["O", "2i", 0.3302, 0.6339, 0.1076], ["O", "2i", 0.3331, 0.0351, 0.8932], ["O", "2i", 0.333, 0.4645, 0.6074], ["O", "2i", 0.3336, 0.2022, 0.3926]], "relaxed_in": "r²SCAN+U+rVV10 (U = 2.4 eV on Ni and 2.3 eV on Co)", "starting_structure": "a calculated one from the Materials Project"}, "ground_state": {"method": "r²SCAN+U+rVV10", "program": "dft", "energy_above_hull_meV_per_atom": 193, "magnetic_order": "antiferromagnetic"}, "notes_on_the_results": {"notes": ["In the calculated order, spins are parallel out to 2.79 Å, and opposed in all of the Co1–Co3 pairs at 2.81 Å and in all of the Co3–Co3 pairs at 2.81 Å. An element's sites are numbered as they come in the structure. The real crystal's pattern can be another.", "It isn't an altermagnet, since a translation takes one spin's atoms to the other's, which makes the two spins' bands the same at every k-point. None of the orders that were searched is one.", "The remaining notes are on the crystal's structure and ground state.", "The crystal's relaxation began in space group C2/m with 18 atoms in the primitive cell, and didn't keep that symmetry."]}}